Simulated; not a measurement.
{"step": "Ru(EtCp)(dmpd)* → Ru(cyclo[C(CHCH3)CHCHCHCH])(dmpd)* + H*", "abbreviations": {"dmpd": "2,4-dimethylpentadienyl, C7H11", "EtCp": "ethylcyclopentadienyl, C7H9"}, "face": "Ru(0001)", "about": "Part of a network of reactions for the thermal atomic layer deposition of Ru on itself. The slab was cut from the crystal at rev-vdW-DF2's lattice (a = 2.711, c = 4.276 Å), and is 6.4 Å thick, with its lowest 50% of atoms held. In rev-vdW-DF2's tests of this slab with Cl, CO and an adatom, a finer k-mesh than the energies' moved an energy of adsorption by up to 0.01 eV (0.5%), a wider cell (where the site was the same) by 0.01 eV (0.6%), and more held layers by 0.07 eV (3.3%), where the percentages are of those energies' mean size.", "method": "Plane-wave PAW DFT in our DFT code. rev-vdW-DF2 made the structures and vibrations, from starts that learned potentials proposed, and r²SCAN+rVV10, optB88-vdW and RPBE are single points on those structures. optB88-vdW is close kin to rev-vdW-DF2, so their agreement shows little, and RPBE has no dispersion, so it binds large fragments too weakly. A star marks what is adsorbed. Each fragment is alone in its cell on a clean face, where a film that grows is crowded and rough. Energies are electronic, with no zero-point energy unless they say so. The slab is Ru100, with its lowest 50 atoms held, in a cell of 1.59 nm² by 27.5 Å, with a dipole correction. Its k-mesh is 2×2 shifted for structures and 3×3 shifted for energies, which are extrapolated from a Gaussian smearing of 0.2 eV. Each energy had a search for lower electronic states. rev-vdW-DF2's also tested for a magnet, and the other methods have spin only where it found one. Wavenumbers are with the slab held still, so by the reduced mass the stretch of a bond to one of its atoms is too low, by up to about half where that atom is much the lighter. Reactants and products are each at their lowest found, and apart, from runs that aren't among those timed here. For a metal complex that any cycle doses, a whole silane, H2, O2, O3 and N2O, that is only among the forms in which it lands from the gas. Free molecules and solids were relaxed in rev-vdW-DF2 too, in cells and meshes of their own, and each method has one cutoff for them and the slab. Atoms count as bonded within 1.22 times the sum of their covalent radii plus 0.1 Å, and hollows of different stacking aren't told apart.", "search": "The learned potential PET-MAD began 18 scans and 40 guesses with the bonds half made, and refined the lowest, which it also tried at 24 other places. Another learned potential climbed from 32 copies of the lowest tops. DFT tried 4 of the lowest paths, and a lower one may exist. Moves between sites and conformers are taken to be faster than the step. One calculator jumped between all these structures, which is the likely cause of any warning on its trajectory's energy.", "known_errors": ["Against 15 barriers of small molecules on Ru, Rh, Ir and NiAl, derived from measurements (three are those of functionals that match molecular beams, one of them RPBE), the mean absolute error was 0.41 eV (46% of the mean size) in rev-vdW-DF2, 0.50 (55%) in r²SCAN+rVV10, 0.35 (39%) in optB88-vdW and 0.16 (18%) in RPBE. On average rev-vdW-DF2 put the 7 from the gas 0.56 eV (77%) too low, the 5 splittings on the surface 0.29 eV (31%) too low and the 3 recombinations 0.28 eV (22%) too high. In rev-vdW-DF2, 29 differences between them of over 0.2 eV (0.87 on average) were 58% off, and 86% had the right sign. So rev-vdW-DF2 missed our pass mark (0.2 eV and 25%, with differences under 50% off and 85% right in sign). RPBE met it. Trends between faces are barely tested. No measured case had a halogen, a precursor or a large ligand, or was on Mo or a silicide.", "In all 26 whole reactions that were checked against tabulated enthalpies (of metal halides, carbonyls and RuO₄), all four methods put the way from the gaseous precursor to the film too far uphill, by a mean 1.6 to 1.9 eV a molecule (47% to 57% of the mean size). Their spread doesn't show this error, and how it's shared among the steps is unknown.", "A random 162 steps were searched again on PET-MAD alone, about three times as hard and from another seed. In rev-vdW-DF2 its top was over 0.1 eV lower (about 14% of a typical barrier) in 24, and that much higher in 11. Only 10 of the lower ones were converged saddles that lead to the products, and those were at most 0.5 eV lower.", "As a test of the program alone, VASP made r²SCAN+rVV10 single points on the same structures for 1099 steps of smaller fragments without spin. Its barriers differed from our DFT code's by a mean 0.004 eV (0.6% of their mean size), and by at most 0.03."], "outcome": "The top is a saddle that was converged on DFT's forces, with a negative curvature along its mode. DFT relaxations from its two sides gave the structures before and after it. Those could stop at 0.05 eV/Å, so either may be a shelf and no true minimum.", "top_above_the_reactants_eV": {"rev-vdW-DF2": 0.31, "r²SCAN+rVV10": 0.33, "optB88-vdW": 0.43, "RPBE": 0.55, "range": "0.24 eV, 59% of their mean size (0.12 eV without RPBE)"}, "top_above_the_free_molecule_eV": {"rev-vdW-DF2": -1.19, "r²SCAN+rVV10": -1.6, "optB88-vdW": -1.06, "RPBE": 1.18, "range": "2.78 eV, 221% of their mean size (0.54 eV without RPBE)", "signs": "differ, but only by RPBE's"}, "reaction_energy_eV": {"rev-vdW-DF2": -2.78, "r²SCAN+rVV10": -3.01, "optB88-vdW": -2.47, "RPBE": -1.11, "range": "1.90 eV, 81% of their mean size (0.54 eV without RPBE)", "signs": "agree"}, "rates": {"about": "By transition-state theory, at kT/h over the highest in free energy of the top and the two sides, with no tunnelling, diffusion or count of equivalent paths. Where two fragments meet, a constant is per site, and is to be multiplied by both coverages. The adsorbate's atoms vibrate harmonically on a rigid slab, with imaginary modes and those under 50 cm⁻¹ raised to that, which understates the entropy of what is loosely bound.", "°C": [200, 300, 400], "forward": {"rev-vdW-DF2_zero_point_change_to_the_top_eV": -0.12, "rev-vdW-DF2_prefactor_over_the_top_at_300_°C_per_s": "1.7e+12", "log10_rate_constant_per_s": {"rev-vdW-DF2": [10.2, 10.6, 10.9], "r²SCAN+rVV10": [9.9, 10.4, 10.7], "optB88-vdW": [8.9, 9.5, 10.0], "RPBE": [7.6, 8.4, 9.1], "range": [2.6, 2.2, 1.8], "range_without_RPBE": [1.3, 1.1, 0.9]}}, "backward": {"rev-vdW-DF2_zero_point_change_to_the_top_eV": 0.16, "rev-vdW-DF2_prefactor_over_the_top_at_300_°C_per_s": "4.3e+14", "log10_rate_constant_per_s": {"rev-vdW-DF2": [-20.0, -13.9, -9.6], "r²SCAN+rVV10": [-22.8, -16.2, -11.5], "optB88-vdW": [-18.0, -12.3, -8.2], "RPBE": [-4.8, -1.4, 1.1], "range": [18.0, 14.8, 12.6], "range_without_RPBE": [4.8, 3.9, 3.3]}}, "from_the_gas": {"about": "Of an ideal gas that is trapped at every collision, and then either leaves or takes this step, on 15 sites a nm².", "collisions_per_site_and_s_at_10_Pa": [4700.0, 4300.0, 4000.0], "log10_chance_per_collision": {"rev-vdW-DF2": [0.0, 0.0, 0.0], "r²SCAN+rVV10": [0.0, 0.0, 0.0], "optB88-vdW": [0.0, 0.0, 0.0], "RPBE": [-16.2, -14.2, -12.7], "range": [16.2, 14.2, 12.7], "range_without_RPBE": [0.0, 0.0, 0.0]}}}, "in_rev-vdW-DF2": {"apart": {"Ru(EtCp)(dmpd)*": "C to 1 Ru (×2)", "Ru(cyclo[C(CHCH3)CHCHCHCH])(dmpd)*": "Ru to 4 Ru; C to 1 Ru (×7); C to 3 Ru; H to 1 Ru", "H*": "H to 3 Ru"}, "along_the_path": {"before": {"eV_against_the_top_on_the_structures_mesh": -0.22, "parting_C24–H26_Å": 1.14, "bonded": "H to 1 Ru; C to 1 Ru (×4)"}, "top": {"eV_against_the_top_on_the_structures_mesh": 0.0, "parting_C24–H26_Å": 1.43, "bonded": "C to 1 Ru (×5); H to 1 Ru"}, "after": {"eV_against_the_top_on_the_structures_mesh": -0.69, "parting_C24–H26_Å": 2.4, "bonded": "C to 1 Ru (×5); H to 3 Ru"}}, "at_the_top": {"bonds_to_the_slab_Å": {"C24–Ru(s)": [2.36], "H26–Ru(s)": [1.69], "C28–Ru(s)": [2.26], "C30–Ru(s)": [2.5], "C32–Ru(s)": [2.47], "C34–Ru(s)": [2.3]}, "own_bonds_Å": {"Ru1–C2": 2.13, "Ru1–C5": 2.16, "C2–C5": 1.44, "C5–C6": 1.51, "Ru1–C10": 2.19, "C5–C10": 1.43, "Ru1–C12": 2.15, "C10–C12": 1.44, "Ru1–C13": 2.15, "C12–C13": 1.43, "C12–C16": 1.51, "C20–C24": 1.52, "Ru1–C27": 2.37, "C24–C27": 1.48, "Ru1–C28": 2.34, "C27–C28": 1.47, "Ru1–C30": 2.22, "C28–C30": 1.47, "Ru1–C32": 2.2, "C30–C32": 1.46, "Ru1–C34": 2.24, "C27–C34": 1.47, "C32–C34": 1.48}, "bader_charge_e": -0.07, "bader_charges_e": {"Ru1": 0.69, "C2": -0.11, "C5": -0.07, "C6": 0.03, "C10": -0.1, "C12": -0.07, "C13": -0.1, "C16": 0.03, "C20": 0.02, "C24": -0.07, "C27": -0.1, "C28": -0.2, "C30": -0.18, "C32": -0.2, "C34": -0.23}, "work_function_eV": {"clean": 5.29, "with_it": 3.89}, "d_band_centre_of_the_bonded_atoms_when_clean_eV": -1.46, "largest_move_of_a_slab_atom_Å": 0.08, "wavenumbers_cm-1": "811i 26 34 42 62 70 80 88 137 140 149 173 183 203 213 224 230 249 281 299 334 366 376 411 415 423 427 438 451 475 503 531 542 580 597 606 701 713 732 755 777 809 814 845 849 851 911 924 936 942 950 964 970 981 993 1001 1012 1017 1018 1027 1044 1112 1134 1175 1182 1233 1266 1272 1276 1322 1342 1350 1356 1361 1366 1369 1418 1419 1423 1432 1433 1444 1449 1468 1479 1829 2895 2932 2934 2953 2967 2989 2990 3000 3007 3013 3017 3017 3040 3086 3090 3097 3100 3102 3107", "structure_Å": "Ru1 0.00 0.00 4.16; C2 -0.60 -1.56 5.49; H3 0.21 -1.93 6.12; H4 -1.20 -2.36 5.05; C5 -1.33 -0.36 5.83; C6 -2.83 -0.34 5.77; H7 -3.25 -0.67 6.73; H8 -3.21 -1.03 5.00; H9 -3.23 0.67 5.56; C10 -0.63 0.86 6.07; H11 -1.26 1.75 6.21; C12 0.76 1.11 5.83; C13 1.66 0.04 5.53; H14 1.71 -0.86 6.14; H15 2.63 0.34 5.12; C16 1.22 2.55 5.75; H17 1.61 2.88 6.72; H18 0.40 3.23 5.46; H19 2.04 2.65 5.02; C20 -2.32 2.80 3.16; H21 -1.63 3.49 2.64; H22 -3.30 3.31 3.20; H23 -1.95 2.65 4.19; C24 -2.43 1.47 2.43; H25 -3.15 0.79 2.93; H26 -3.46 1.81 1.50; C27 -1.16 0.75 2.24; C28 0.19 1.33 2.25; H29 0.42 2.35 2.56; C30 1.17 0.24 2.29; H31 2.23 0.36 2.48; C32 0.45 -1.04 2.27; H33 0.87 -2.02 2.45; C34 -0.99 -0.71 2.28; H35 -1.78 -1.42 2.53; Ru(s) -2.58 1.54 0.08; Ru(s) 0.17 1.57 0.00; Ru(s) 1.50 -0.82 0.05; Ru(s) -1.23 -0.84 0.00"}}, "notes": ["Ru(EtCp)(dmpd)* is taken as it lands from the gas, with no full bond from its Ru to the slab. A form with one may be much lower, and may be the one in which it lands on another face.", "Whatever has over nine atoms other than H is in a wider cell than the rest. Each energy is taken against its own cell's clean slab.", "In RPBE the reactant lies above the free molecule at this structure, so that method's rates here mean little."], "doubts": ["Some of these results are doubtful; see the notes after them."], "notes_on_the_results": {"doubts": ["Ru(cyclo[C(CHCH3)CHCHCHCH])(dmpd)* has a ring that lies on the slab, and holds its Ru by only one carbon, so it's well on the way to splitting."]}, "run_times": ["a search for a fragment's poses with the learned potential PET-MAD (135 atoms): 786 s on 16 vCPUs (AMD EPYC).", "a search for a step's saddles with the learned potential PET-MAD (135 atoms): 1,796 s on 16 vCPUs (AMD EPYC).", "rev-vdW-DF2 search for a saddle and its ends in our DFT code, with the learned potential PET-MAD choosing the steps, 2 runs (135 atoms): 1,215 to 2,031 s each on 16 vCPUs (AMD EPYC).", "rev-vdW-DF2 relaxation of a slab in our DFT code (100 atoms): 82 s on 16 vCPUs (AMD EPYC).", "rev-vdW-DF2 single point on a slab in our DFT code, with a search for lower electronic states, 3 runs (100 to 135 atoms): 43 to 1,310 s each on 16 vCPUs (AMD EPYC).", "r²SCAN+rVV10 single point on a slab in our DFT code, with a search for lower electronic states, 2 runs (100 to 135 atoms): 330 to 525 s each on 16 vCPUs (AMD EPYC).", "optB88-vdW single point on a slab in our DFT code, with a search for lower electronic states, 2 runs (100 to 135 atoms): 94 to 135 s each on 16 vCPUs (AMD EPYC).", "RPBE single point on a slab in our DFT code, with a search for lower electronic states, 2 runs (100 to 135 atoms): 73 to 129 s each on 16 vCPUs (AMD EPYC).", "searches for saddles and their ends with a learned potential, and not DFT (135 atoms): 22 s on one shared H100.", "rev-vdW-DF2 force constants of an adsorbate by finite differences in our DFT code, 6 runs (135 atoms): 1,082 to 1,847 s each on 16 vCPUs (AMD EPYC)."]}